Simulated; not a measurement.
{"formula": "Zn2Mo3O8", "space_group": "P6_3mc", "property": "relaxed structure and ground state", "method": {"name": "revPBE", "program": "dft", "in_general": "The crystal is relaxed with density functional theory in a plane-wave PAW code, using revPBE, a GGA functional, with spin. DFT starts from a learned potential's guess (PET-MAD or PET-OMat) where that lies near the starting structure, and from the starting structure too where the guess goes far. A few collinear magnetic orders are tried wherever a moment survives, and the relaxation keeps the starting symmetry unless such an order lowers it. All this is at 0 K, for perfectly ordered crystals, without zero-point energy, spin–orbit coupling, a Hubbard U or long-range dispersion forces."}, "structure": {"cell": {"a": 5.838, "c": 10.17}, "sites": [["Zn", "2b", "1/3", "2/3", 0], ["Zn", "2b", "1/3", "2/3", 0.4335], ["Mo", "6c", 0.1451, 0.8549, 0.6989], ["O", "2a", 0, 0, 0.0601], ["O", "2b", "1/3", "2/3", 0.804], ["O", "6c", 0.1656, 0.8344, 0.3138], ["O", "6c", 0.4879, 0.5121, 0.5852]], "relaxed_in": "revPBE", "starting_structure": "a measured one from the Crystallography Open Database", "before_relaxation": {"space_group": "P6_3mc", "cell": {"a": 5.784, "c": 9.9}, "sites": [["Zn", "2b", "1/3", "2/3", 0], ["Zn", "2b", "1/3", "2/3", 0.4353], ["Mo", "6c", 0.146, 0.854, 0.6986], ["O", "2a", 0, 0, 0.0567], ["O", "2b", "1/3", "2/3", 0.8034], ["O", "6c", 0.1672, 0.8328, 0.3152], ["O", "6c", 0.4884, 0.5116, 0.5823]]}}, "values": {"volume_Å3_per_atom": 11.54, "density_g_per_cm3": 6.05, "formation_energy_eV_per_atom": -1.645, "band_gap_eV": 1.69, "least_direct_gap_eV": 1.71, "magnetic_order": "none"}, "measured": ["Measured at an unlisted temperature: a = 5.784 Å and c = 9.900 Å (Abe et al., Journal of Solid State Chemistry, 2009; COD 1563740). The relaxed volume is 4.7% larger. In the measured cell, the relaxed fractional coordinates put every atom within 0.03 Å of its measured place."], "notes_on_the_results": {"notes": ["Relaxed Zn₂Mo₃O₈: space group P6_3mc, 26 atoms in the primitive cell, 11.54 Å³ per atom, 6.05 g/cm³", "Neighbours: Zn1 has 4 O (1 at 1.99 and 3 at 2.00 Å) [ZnO₄ tetrahedron, angles 103 to 116°]. Zn2 has 6 O (3 at 2.09 and 3 at 2.20 Å) [ZnO₆ octahedron, angles 76 to 97°]. Mo has 6 O at 1.97 to 2.18 Å and 2 Mo at 2.54 Å [MoO₆ octahedron, uneven bonds, angles 79 to 100°]. O1 has 3 Mo at 2.04 Å. O2 has 1 Zn at 1.99 Å and 3 Mo at 2.18 Å. O3 has 2 Mo at 1.97 Å and 1 Zn at 2.09 Å. O4 has 2 Zn at 2.00 and 2.20 Å and 2 Mo at 2.10 Å. The shortest Zn–Mo distance is 3.30 Å and Zn–Zn 3.44 Å.", "Formation energy: −1.645 eV per atom, from hcp Zn (space group P6_3/mmc), bcc Mo (space group Im-3m) and O₂ molecules.", "Magnetism: no moments survive from a start with parallel spins.", "Band gap (revPBE): 1.69 eV, indirect, from a point near k = (0.33, 0.19, 0) to a point near k = (0.43, 0, 0). At their nearest, the two edges' k-points lie 0.21 Å⁻¹ apart. The least direct gap is 1.71 eV, at a point near k = (0.43, 0, 0). Here k is in the reciprocal axes of the conventional cell."]}, "run_times": {"this_calculation": ["The learned potential PET-MAD, first guess at the structure, which DFT may not use (26 atoms): 13 s on 4 vCPUs (AMD EPYC).", "revPBE single point, 2 runs (26 atoms): 33 s (48 k-points, spin-polarised) and 40 s (196 k-points) on 4 vCPUs.", "revPBE relaxation (26 atoms, 48 k-points, 8 steps): 25 s on 4 vCPUs (AMD EPYC).", "revPBE single point with band energies, 2 runs (26 atoms, 48 k-points): 31 s (bands at 41 k-points) and 36 s (bands at 28 k-points) on 4 vCPUs (AMD EPYC).", "Together these used 12 vCPU-minutes."]}}